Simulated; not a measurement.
{"formula": "Sr3Al2P4", "space_group": "Pnnm", "property": "lattice thermal conductivity", "of": {"temperature_K": 600}, "method": {"name": "the phonons' Boltzmann equation with three-phonon, four-phonon and isotope scattering, and wave-like tunnelling between branches, on forces from r²SCAN+rVV10", "program": "The DFT code, phono3py 4.13 and FourPhonon 1.3, with our own scripts for the force constants", "known_error": "In our test of r²SCAN near 300 K on 44 crystals that are bonded in three dimensions, it lay typically 13% above single crystals' measured values and 50% above polycrystals', and one in ten was off by a factor of 2."}, "notes": ["The crystal is taken as perfectly ordered, and any mixing of its elements on one kind of site, as in a solid solution, would usually lower the conductivity, and greatly if their masses differ widely.", "The conductivity is a mean over directions, for the perfect lattice as it is at 0 K, whether or not that survives to this temperature.", "The force constants were fitted to the forces in 78 randomly displaced supercells, with Born charges found by perturbation theory with r²SCAN.", "The strongest bonds set the cubic forces' share, which says little of a loosely held atom.", "The carriers' medians are weighted by the heat that each mode carries, and that of the free path needn't be the product of the other two. These medians follow whichever modes still carry the heat, so more scattering can raise them.", "The carriers' speed along a direction is only its part that way, and the figures that name no direction are of the mean.", "Branches are counted from the lowest at each wavevector.", "The phonons' mesh has 405 wavevectors, and a listed mode's share of the heat is that of all its equivalent wavevectors together. The modes nearest Γ also stand for the longer waves that the mesh misses, so their shares, and those of the lowest frequencies, depend on the mesh.", "Tunnelling between branches is in the conductivity, and is left out of the shares of the heat and of the medians.", "An element's sites are numbered in the order in which the structure lists them.", "Wavevectors q are in the reciprocal axes of the conventional cell."], "caution": "The crystal's structure or ground state is in some doubt; see the notes after the results.", "structure": {"cell": {"a": 6.997, "b": 15.766, "c": 4.081}, "sites": [["Sr", "2a", 0, 0, 0], ["Sr", "4g", 0.3006, 0.2038, 0], ["Al", "4g", 0.1176, 0.421, 0], ["P", "4g", 0.2203, 0.5649, 0], ["P", "4g", 0.2718, 0.8446, 0]], "relaxed_in": "r²SCAN+rVV10", "starting_structure": "a guess, made by putting other elements into another crystal's structure, and relaxing or resizing it with learned potentials"}, "values": {"conductivity_W_per_m_K": 2.2, "conductivity_by_axis_W_per_m_K": {"a": 1.6, "b": 1.6, "c": 3.5}, "isotopically_pure_conductivity_W_per_m_K": 2.2, "conductivity_in_100_nm_grains_W_per_m_K": 1.7, "conductivity_by_axis_within_one_100_nm_grain_W_per_m_K": {"a": 1.2, "b": 1.2, "c": 2.6}, "frequency_below_which_heat_is_carried_in_100_nm_grains_cm-1": {"50%": 66, "90%": 218}, "percent_of_heat_by_the_lowest_three_branches_in_100_nm_grains": 42, "lattice_thermal_diffusivity_mm2_per_s": 1.4, "isochoric_heat_capacity_MJ_per_m3_K": 1.61, "heat_carriers": {"median_free_path_nm": 19, "median_speed_km_per_s": 2.7, "median_lifetime_ps": 6.6, "percent_of_heat_capacity_that_carries_half_the_heat": 0.71}, "heat_carriers_along_the_best_direction": {"median_speed_km_per_s": 2.2, "median_lifetime_ps": 5.4, "percent_of_heat_capacity_that_carries_half_the_heat": 0.7}, "heat_carriers_along_the_worst_direction": {"median_speed_km_per_s": 2.4, "median_lifetime_ps": 7.1, "percent_of_heat_capacity_that_carries_half_the_heat": 0.23}, "frequency_below_which_heat_is_carried_cm-1": {"50%": 53, "90%": 195}, "percent_of_heat_by_frequency_cm-1": {"0 to 25": 14, "25 to 50": 35, "50 to 75": 19, "75 to 100": 11, "100 to 125": 4, "125 to 150": 2, "150 to 175": 3, "175 to 200": 3, "200 to 225": 2, "225 to 250": 2, "over 250": 5}, "percent_of_heat_by_branch": {"1": 17, "2": 17, "3": 21, "4": 9, "5": 7, "6": 2, "7 to 54": 27}, "modes_that_carry_the_most_heat": [{"branch": 3, "at": "q = (0, 0, 1/15)", "equivalent_wavevectors": 2, "frequency_cm-1": 33, "speed_km_per_s": 5.9, "lifetime_ps": 61, "percent_of_heat": 8.0}, {"branch": 3, "at": "q = (1/9, 0, 1/15)", "equivalent_wavevectors": 4, "frequency_cm-1": 42, "speed_km_per_s": 5.5, "lifetime_ps": 17, "percent_of_heat": 3.4}, {"branch": 2, "at": "q = (1/9, 0, 0)", "equivalent_wavevectors": 2, "frequency_cm-1": 18, "speed_km_per_s": 3.4, "lifetime_ps": 66, "percent_of_heat": 2.7}, {"branch": 1, "at": "q = (0, 0, 1/15)", "equivalent_wavevectors": 2, "frequency_cm-1": 19, "speed_km_per_s": 3.4, "lifetime_ps": 55, "percent_of_heat": 2.4}, {"branch": 2, "at": "q = (0, 1/3, 1/15)", "equivalent_wavevectors": 4, "frequency_cm-1": 31, "speed_km_per_s": 3.3, "lifetime_ps": 24, "percent_of_heat": 2.1}, {"branch": 4, "at": "q = (1/9, 1/3, 0)", "equivalent_wavevectors": 4, "frequency_cm-1": 49, "speed_km_per_s": 4.6, "lifetime_ps": 12, "percent_of_heat": 2.1}, {"branch": 3, "at": "q = (1/9, 0, 0)", "equivalent_wavevectors": 2, "frequency_cm-1": 22, "speed_km_per_s": 4.0, "lifetime_ps": 35, "percent_of_heat": 2.0}, {"branch": 2, "at": "q = (1/9, 1/3, 1/15)", "equivalent_wavevectors": 8, "frequency_cm-1": 35, "speed_km_per_s": 3.1, "lifetime_ps": 16, "percent_of_heat": 2.0}], "heat_capacity_weighted_anharmonic_linewidth_percent_of_frequency": 3.0, "cubic_forces_at_classical_thermal_displacements_percent_of_harmonic": 25, "four_phonon_percent_of_heat_carrying_phonons_scattering": 8, "tunnelling_percent_of_conductivity": 9}, "ground_state": {"method": "r²SCAN+rVV10", "program": "dft", "energy_above_hull_meV_per_atom": 29, "magnetic_order": "none"}, "notes_on_the_results": {"notes": ["The conductivity would be 9% higher without four-phonon scattering, and 2% lower in the relaxation-time approximation.", "Our own correction for the longest sound waves, which phono3py's mesh samples poorly, gives 13% of the conductivity.", "The grains' walls are taken to scatter every phonon. The conductivity in grains includes 0.20 W/(m K) of tunnelling, which was calculated again with the walls' scattering added to the modes' widths. The values by axis within one grain include tunnelling.", "Tunnelling isn't calculated again for the mean values without four-phonon scattering and with one isotope of each element, but is held at 0.19 W/(m K).", "By the fitted force constants, the lowest optical mode at Γ is 57 cm⁻¹, moving the atoms mostly along a, with 47% of its kinetic energy on Sr (38% on Sr1), 35% on P (21% on P1 and 14% on P2) and 17% on Al; and the lowest mode of the waves that double the cell, at q = (0, 1/2, 0), is 32 cm⁻¹, moving the atoms mostly along a, with 62% of its kinetic energy on Sr (41% on Sr2 and 21% on Sr1), 26% on P (14% on P1 and 13% on P2) and 12% on Al. Under 40 cm⁻¹ the fit can be off by tens of cm⁻¹, and can hide a weak instability. A mode can be low because its atoms are heavy, so these shares needn't show which atom is held most loosely.", "A separate calculation of its harmonic spectrum, by frozen waves, found no imaginary mode at its own wavevectors.", "The remaining notes are on the crystal's structure and ground state.", "The crystal lies 29 meV per atom above another structure of this formula, one from the Materials Project in space group C2/c.", "At its size, the gap in r²SCAN+rVV10 is typically 20 to 40% too narrow, by our tests, and can be under half the real one."]}, "run_times": {"this_property": ["Drawing of randomly displaced supercells: 1 s on 4 vCPUs (AMD EPYC).", "r²SCAN+rVV10 single point, 82 runs: from 6 s (54 atoms, 4 k-points) to 85 s (90 atoms, 12 k-points) on 16 vCPUs, summing to 24 min.", "r²SCAN DFPT permittivity and Born charges with their ground state (18 atoms, 48 k-points, 416-point k-mesh for the density and further k-points of its own for the field's response): 2.3 min on 16 vCPUs (Intel Xeon).", "phono3py and FourPhonon, phonon Boltzmann transport with three-phonon scattering and randomly sampled four-phonon processes, after a fit of force constants to given forces (18 atoms, 405 three-phonon q-points): 3.2 min on 16 vCPUs (AMD EPYC).", "Together these used 7.9 vCPU-hours."]}}